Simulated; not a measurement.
{"formula": "CaAl2Cl8", "space_group": "I4_1/acd", "property": "large polarons", "method": {"name": "r²SCAN+rVV10, by Fröhlich's model and Feynman's solution of it, from the band masses, the Born charges and the vibrations at Γ, with the response to a field in r²SCAN", "program": "dft", "known_error": "In our tests on six simple semiconductors and halides, the electrons' coupling lay within 20% of the value that follows from measurements in five (listed by Devreese, arXiv:cond-mat/0004497) and was half of it in CuCl (whose measured phonon we took from memory), and holes, edges of d or f bands and compounds of Pb, Bi or Po weren't tested."}, "notes": ["Masses are in electron masses, at the polar phonons' energy from each band edge, and α is the Fröhlich coupling. The model leaves out short-range forces, which can trap a carrier whatever its α.", "Here k is in the reciprocal vectors of the cell that is given.", "The remaining notes are on the crystal's structure and ground state.", "A real form can lie above another if it is made at high pressure or temperature. DFT can also misrank two forms, as r²SCAN puts rutile above anatase, and hcp Co above bcc.", "The gap of a halide in r²SCAN+rVV10 is typically 25 to 35% too narrow, by our tests."], "caution": "Some of these results are doubtful; see the notes after them.", "structure": {"origin_choice": 2, "cell": {"a": 11.279, "c": 19.433}, "sites": [["Ca", "8a", 0, 0.25, 0.375], ["Al", "16e", 0.0248, 0, 0.25], ["Cl", "32g", 0.0866, 0.0288, 0.8386], ["Cl", "32g", 0.0913, 0.1228, 0.0066]], "relaxed_in": "r²SCAN+rVV10", "starting_structure": "a calculated one from the Materials Project"}, "values": {"electron_frohlich_coupling": null, "electron_polaron_binding_meV": null, "electron_polaron_mass_m_e": null, "hole_frohlich_coupling": null, "hole_polaron_binding_meV": null, "hole_polaron_mass_m_e": null, "mean_longitudinal_polar_phonon_meV": null}, "ground_state": {"method": "r²SCAN+rVV10", "program": "dft", "energy_above_hull_meV_per_atom": 9, "magnetic_order": "none"}, "notes_on_the_results": {"notes": ["A polar vibration is so soft that the coupling depends on small errors in the forces. The lowest polar one lies at 15 cm⁻¹, and its kinetic energy is 92% Cl. Adding (2.5 meV)² to the square of each vibration's energy changes the coupling by more than our limit of 8%.", "ε∞ is 2.50 and ε₀ is too large to be sure of, and 1/ε∞ − 1/ε₀, as a mean over directions, is 0.246. The longitudinal polar modes that screen most lie between 5 and 67 meV. One mean stands for them only roughly. Of all this, only ε∞ counts as a value.", "Electrons, at Γ: the conductivity mass is 0.46, and α uses ⟨√m⟩² = 0.46. Summed over the polar modes, α is 5.50, and with a mean phonon of 17 meV the length √(ħ/2mω) is 22.3 Å. The polaron is bound by 100 meV, and its mass is 2.3. The polaron's binding and mass are unsure, since so strongly coupled a carrier may well trap itself and hop, which a large polaron's model doesn't describe. None of these numbers for the electrons counts as a value, since they rest on that soft vibration.", "Holes, at the zone-boundary point k = (0, 0, 1): the conductivity mass is 3.3, and α uses ⟨√m⟩² = 4.2, over 2 bands. Summed over the polar modes, α is 16.49, and with a mean phonon of 17 meV the length √(ħ/2mω) is 7.4 Å. The polaron is bound by 534 meV, and its mass is 6100. The bands' mixing, which is left out, would make the polaron heavier. By direction and band, the masses run from about 1.7 to 42 or more, so one mass stands for them only roughly. The polaron's binding and mass are unsure, since so strongly coupled a carrier may well trap itself and hop, which a large polaron's model doesn't describe. None of these numbers for the holes counts as a value, since they rest on that soft vibration.", "The lowest vibration at Γ, at 15 cm⁻¹, is too near zero to tell whether the crystal would distort.", "The remaining notes are on the crystal's structure and ground state.", "Another structure of this formula, one built by analogy with a form of SrAl₂Cl₈, in space group P2/c, lies 7 meV per atom below the crystal."]}, "run_times": {"this_property": ["r²SCAN+rVV10 finite-difference Γ-point phonons with their ground state (44 atoms, 2×2×2 k-mesh): 4.2 min on 16 vCPUs (Intel Xeon).", "r²SCAN DFPT permittivity and Born charges with their ground state (44 atoms, 2×2×2 k-mesh, further k-points of its own for the field's response): 37 s on 16 vCPUs (AMD EPYC).", "r²SCAN+rVV10 single point with band energies, 2 runs (44 atoms, 2×2×2 k-mesh, bands at 49 k-points): 36 to 82 s each on 16 vCPUs.", "Together these used 1.8 vCPU-hours."]}}